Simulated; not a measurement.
{"formula": "NiCoCr4S8", "space_group": "F-43m", "property": "band gap", "method": {"name": "HSE06, without phonons or spin–orbit coupling", "program": "dft", "known_error": "In our tests on 44 magnetic insulators of 3d metals, HSE06 missed the measured gap, mostly an edge of absorption, by 0.7 eV on average, and was usually too wide."}, "notes": ["The least direct gap is taken within one spin.", "HSE06's band edges were sought on its k-mesh, at points where the ground state's bands lie at or near their edges, and where its own levels pointed to a narrower gap. So a place that symmetry doesn't fix is usually taken from those bands, and is only rough.", "HSE06 can open a false gap in a magnetic chalcogenide, pnictide or intermetallic compound of V, Cr, Fe, Co or Ni that is really a metal, or make a real gap far too wide: in one of our tests three times the measured one.", "Coordinates of k are in the reciprocal axes of the conventional cell.", "The remaining notes are on the crystal's structure and ground state.", "r²SCAN's large moments can open a gap in a chalcogenide or pnictide of Fe, Co or Ni that is really a metal, as FeSe is, though a real gap may also be over twice as wide.", "r²SCAN can choose the wrong magnetic order, or give one to a crystal that really has none."], "caution": "The crystal's structure or ground state is in some doubt; see the notes after the results.", "values": {"band_gap_eV": 1.37, "gap_type": "between opposite spins", "valence_top_at": "Γ", "conduction_bottom_at": "X", "least_direct_gap_eV": 1.77, "least_direct_gap_at": "near k = (0.44, 0.44, 0)"}, "structure": {"cell": {"a": 9.884}, "sites": [["Ni", "4a", 0, 0, 0], ["Co", "4c", 0.25, 0.25, 0.25], ["Cr", "16e", 0.6251, 0.6251, 0.6251], ["S", "16e", 0.3828, 0.3828, 0.3828], ["S", "16e", 0.8676, 0.8676, 0.8676]], "relaxed_in": "r²SCAN", "starting_structure": "a calculated one from the Materials Project"}, "ground_state": {"method": "r²SCAN", "program": "dft", "energy_above_hull_meV_per_atom": 2, "band_gap_eV": 0.29, "magnetic_order": "ferrimagnetic"}, "notes_on_the_results": {"notes": ["The valence top is in the minority spin, and the conduction bottom in the other.", "The remaining notes are on the crystal's structure and ground state.", "A distortion to a lower symmetry strains the crystal by up to 1.6% and shifts atoms by up to 0.08 Å, which is averaged out in the structure that is given."]}, "run_times": {"this_property": ["HSE06 single point with band energies (14 atoms, 3×3×3 k-mesh, bands at 8 k-points, spin-polarised): 73 s on 16 vCPUs (AMD EPYC)."]}}